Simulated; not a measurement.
{"material": "TiPt₃ on AlGaN₂(0001)", "family": "contacts to nitride semiconductors", "design": {"semiconductor": "AlGaN2", "face": "(0001)", "contact": "TiPt3"}, "name": "TiPt₃ on AlGaN₂(0001)", "semiconductor": "AlGaN2", "semiconductor_face": "(0001)", "contact": "TiPt3", "contact_structure": "relaxed from COD 1539263", "contact_space_group": "Pm-3m", "spin": "none, so any magnetic order is left out", "terminating_element": null, "segregated_element": null, "method": "Periodic cells of alternating semiconductor and contact, each with two interfaces and its own orientation of the contact, which takes the strain. The learned potential PET-MAD chose each cell's endings and arrangement. Our DFT code then relaxed all but the semiconductor's middle in r²SCAN (PAW, 480 eV). A barrier joins r²SCAN's Fermi level to the bulk's HSE06 band edges through the electrostatic potential in that middle, with spin–orbit coupling in the valence edge. It is the named face's, and the interface energy is the mean of that face's and the opposite one's. The interface energy is against the bulk semiconductor and the strained contact, whose strain energy is the learned potential's, at the chemical potentials given, which are in the middle of any range that is left free, and against the pure element for any added atoms. That with no reservoir has each cell at the potentials that favour it least, of those that the two crystals allow with the difference between the two mixed elements held as given. A relaxation has settled once its forces are under 0.12 eV/Å and the next step promises under 0.03 eV, or once they are under 0.35 eV/Å and two steps have gained under 0.03 eV.", "check_against_measurements": {"summary": "This method failed its comparison with measurements on such contacts. Against published electron barriers of 13 contacts on GaN and AlN, it was 1.16 eV off (root mean square), though studies of n-type and p-type layers differ by more than that among themselves. Within one study, the difference between two contacts was 1.00 eV off, which is worse than the 0.42 eV of predicting none. AlGaN₂, BN, most compounds and interface energies are unchecked. That comparison came before the search was made to favour stoichiometric faces, and a rerun of most of its cases was still worse than predicting none. The calculated gaps of GaN and AlN are 3.15 and 5.61 eV, against a measured 3.43 (Liu et al., MRS Proceedings) and 6.02 (Physical Review B 82, 075208, 2010). So these values are this method's, and aren't known to be a real contact's.", "properties": {}}, "notes": ["with one cell, the barrier is that of the arrangement found, and another search could give a different one", "across this face the ordered alloy is a stack of pure planes, and each face is tried with only three of its four endings, so which parent compound's layer the contact meets, and a surplus of up to a plane, needn't be a preference", "on this polar face the barrier is rough, as the potential's slope in the semiconductor's middle is followed in a straight line to the face", "every interface is clean and at 0 K; the search lets the outer 3 to 4 Å of each crystal mix, which for a reactive metal can take up most or all of the contact, as that may be only 11 Å thick", "the search is short and can miss the lowest arrangement, and the barriers have no image lowering or band bending", "the k-mesh is shifted to leave out the zone's centre, so states at a band's very edge aren't sampled; a negative barrier means that the Fermi level lies in the band, and its size is rough", "VASP supplied the band edges' small steps from the k-mesh to the true extrema, and the spin–orbit shift", "the two mixed elements' chemical potentials differ as the energies of formation of AlN and GaN do, or as nearly as the contact allows", "in choosing the cells, any more or less N than a stoichiometric face has was priced at whichever end of the semiconductor's range of chemical potentials favours it least", "AlGaN₂ is an ordered crystal, which stands for the alloy with equal parts", "the search could add or remove outer atoms, so the element that meets the contact needn't be the one that usually ends this face"], "electron_barrier_eV": 1.28, "hole_barrier_eV": 2.9, "hse06_band_gap_eV": 4.18, "interface_energy_J_per_m2": 1.13, "interface_energy_with_no_reservoir_J_per_m2": 2.09, "values_are": "means over the cells", "cells_without_a_result": 0, "barrier_standard_error_eV": 0.27, "barrier_standard_error_is": "from the 0.27 eV by which such a contact's cells usually scatter", "chemical_potentials_against_the_elements_eV": {"Al": -2.6, "Ga": -0.65, "N": -0.65, "Ti": -1.84, "Pt": -0.61}, "cells": [{"contact_face": "(111)", "contact_strains_percent": [-1.8, -1.8], "area_angstrom2": 25.7, "formula": "Al12Ga14N27Pt17Ti7", "electron_barrier_eV": 1.28, "hole_barrier_eV": 2.9, "interface_energy_J_per_m2": 1.13, "rough_electron_barrier_at_the_opposite_face_eV": 2.2, "k_mesh": [6, 6, 1], "largest_force_eV_per_angstrom": 0.11, "relaxation_settled": true, "thickest_mixed_layer_angstrom": 0.1, "contact_atoms": 24, "contact_atoms_over_3.6_angstrom_from_the_semiconductors": 16, "structure_from_the_learned_potential": {"lattice_angstrom": [[0.0, 5.448, 0.0], [-4.718, -2.724, 0.0], [1.536, 3.551, 37.039]], "species": ["Ti", "Pt", "Pt", "Pt", "Pt", "Pt", "Ti", "N", "N", "N", "Ga", "Ga", "Ga", "N", "N", "N", "Al", "Al", "Al", "N", "N", "N", "Ga", "Ga", "Ga", "N", "N", "N", "Al", "Al", "Al", "N", "N", "N", "Ga", "Ga", "Ga", "N", "N", "N", "Al", "Al", "Al", "N", "N", "N", "Ga", "Ga", "Ga", "Al", "N", "N", "N", "Al", "Al", "N", "N", "Ti", "Ga", "Ga", "N", "Ti", "Pt", "Pt", "Pt", "Pt", "Pt", "Pt", "Ti", "Pt", "Pt", "Pt", "Ti", "Pt", "Pt", "Pt", "Ti"], "cartesian_positions_angstrom": [[-4.632, 1.684, -14.594], [-2.251, 0.389, -14.876], [-4.615, -0.945, -14.746], [-2.268, 3.137, -14.612], [-4.131, 2.947, -12.519], [-3.43, 0.182, -12.527], [-1.516, 2.014, -12.434], [-1.565, 2.675, -10.585], [0.004, 0.008, -10.491], [-3.166, 0.015, -10.448], [-1.574, 4.523, -9.941], [-3.158, 1.815, -9.819], [0.01, 1.807, -9.809], [-1.57, 4.532, -7.945], [-3.142, 1.822, -7.881], [-0.005, 1.816, -7.877], [-3.134, -0.005, -7.32], [-0.01, -0.007, -7.314], [-1.573, 2.735, -7.309], [-3.142, -0.002, -5.433], [-0.005, -0.002, -5.43], [-1.574, 2.729, -5.426], [-4.718, -0.908, -4.759], [-1.574, 4.541, -4.751], [-3.146, 1.816, -4.759], [-4.718, -0.908, -2.798], [-1.573, 4.54, -2.798], [-3.145, 1.816, -2.798], [-3.145, 0.0, -2.226], [0.0, 0.0, -2.226], [-1.573, 2.724, -2.226], [-3.145, 0.0, -0.334], [0.0, 0.0, -0.334], [-1.573, 2.724, -0.334], [-4.718, -0.908, 0.334], [-1.573, 4.54, 0.334], [-3.145, 1.816, 0.334], [-4.718, -0.908, 2.3], [-1.573, 4.54, 2.3], [-3.145, 1.816, 2.3], [-3.145, 0.0, 2.872], [0.0, 0.0, 2.872], [-1.573, 2.724, 2.872], [-3.147, 0.0, 4.78], [-0.001, 0.001, 4.779], [-1.574, 2.724, 4.767], [-4.725, -0.904, 5.42], [-1.573, 4.533, 5.419], [-3.14, 1.821, 5.42], [-1.572, 2.718, 7.994], [-4.73, -0.902, 7.4], [-3.134, 1.824, 7.4], [-1.572, -0.924, 7.404], [-3.149, 0.003, 7.916], [-4.716, -2.722, 7.925], [-3.129, 0.005, 9.8], [-4.744, -2.724, 9.816], [-1.59, -0.839, 10.562], [-3.19, 1.794, 10.648], [-4.662, -0.915, 10.648], [-1.573, 2.735, 9.979], [-1.537, 2.644, 13.288], [-1.517, -0.086, 12.996], [-3.893, 1.344, 12.996], [-3.927, -1.428, 12.982], [-0.722, 4.02, 15.399], [-0.764, 1.295, 15.409], [-3.107, 2.702, 15.392], [-3.109, -0.056, 15.212], [-2.337, 1.304, 17.669], [0.035, 2.656, 17.696], [-2.33, 4.037, 17.69], [0.035, 5.389, 17.814], [-3.909, -1.396, 20.041], [-1.549, -0.026, 19.994], [-3.885, 1.321, 19.967], [-1.546, 2.697, 19.913]]}, "structure_relaxed_in_r2scan": {"lattice_angstrom": [[0.0, 5.448, 0.0], [-4.718, -2.724, 0.0], [1.557, 3.569, 36.997]], "species": ["Ti", "Pt", "Pt", "Pt", "Pt", "Pt", "Ti", "N", "N", "N", "Ga", "Ga", "Ga", "N", "N", "N", "Al", "Al", "Al", "N", "N", "N", "Ga", "Ga", "Ga", "N", "N", "N", "Al", "Al", "Al", "N", "N", "N", "Ga", "Ga", "Ga", "N", "N", "N", "Al", "Al", "Al", "N", "N", "N", "Ga", "Ga", "Ga", "Al", "N", "N", "N", "Al", "Al", "N", "N", "Ti", "Ga", "Ga", "N", "Ti", "Pt", "Pt", "Pt", "Pt", "Pt", "Pt", "Ti", "Pt", "Pt", "Pt", "Ti", "Pt", "Pt", "Pt", "Ti"], "cartesian_positions_angstrom": [[-4.68, 1.695, -14.563], [-2.253, 0.383, -14.864], [-4.652, -0.929, -14.751], [-2.315, 3.12, -14.649], [-4.237, 3.036, -12.524], [-3.415, 0.265, -12.521], [-1.554, 2.073, -12.446], [-1.561, 2.671, -10.577], [0.026, -0.001, -10.464], [-3.159, 0.005, -10.424], [-1.564, 4.523, -9.949], [-3.15, 1.805, -9.824], [0.015, 1.8, -9.82], [-1.566, 4.526, -7.926], [-3.135, 1.82, -7.861], [-0.005, 1.813, -7.862], [-3.132, -0.008, -7.33], [-0.005, -0.01, -7.322], [-1.569, 2.731, -7.309], [-3.139, -0.005, -5.425], [-0.002, -0.005, -5.42], [-1.57, 2.726, -5.412], [-4.714, -0.91, -4.769], [-1.571, 4.539, -4.76], [-3.144, 1.813, -4.769], [-4.718, -0.908, -2.798], [-1.573, 4.54, -2.798], [-3.145, 1.816, -2.798], [-3.145, 0.0, -2.226], [0.0, 0.0, -2.226], [-1.573, 2.724, -2.226], [-3.145, 0.0, -0.334], [0.0, 0.0, -0.334], [-1.573, 2.724, -0.334], [-4.718, -0.908, 0.334], [-1.573, 4.54, 0.334], [-3.145, 1.816, 0.334], [-4.718, -0.908, 2.3], [-1.573, 4.54, 2.3], [-3.145, 1.816, 2.3], [-3.145, 0.0, 2.872], [0.0, 0.0, 2.872], [-1.573, 2.724, 2.872], [-3.147, 0.002, 4.772], [-0.001, 0.002, 4.772], [-1.574, 2.724, 4.76], [-4.726, -0.902, 5.43], [-1.574, 4.533, 5.426], [-3.14, 1.822, 5.43], [-1.574, 2.724, 8.018], [-4.731, -0.898, 7.395], [-3.136, 1.827, 7.394], [-1.576, -0.92, 7.387], [-3.148, 0.006, 7.937], [-4.721, -2.721, 7.937], [-3.126, 0.012, 9.807], [-4.744, -2.721, 9.807], [-1.58, -0.821, 10.583], [-3.199, 1.81, 10.673], [-4.658, -0.916, 10.67], [-1.571, 2.744, 9.972], [-1.526, 2.641, 13.259], [-1.51, -0.075, 12.972], [-3.89, 1.317, 12.99], [-3.9, -1.439, 12.959], [-0.729, 4.027, 15.362], [-0.752, 1.298, 15.36], [-3.104, 2.682, 15.347], [-3.108, -0.066, 15.244], [-2.33, 1.294, 17.617], [0.042, 2.652, 17.647], [-2.323, 4.023, 17.65], [0.038, 5.388, 17.759], [-3.902, -1.412, 19.979], [-1.544, -0.04, 19.922], [-3.885, 1.311, 19.907], [-1.535, 2.676, 19.957]]}}], "notes_on_the_results": {"notes": ["the search could add or remove atoms at the chemical potentials given, as if from a reservoir, and the interface energy includes what that gained; had the two crystals been their only source, with pure elements left over or the alloy's proportions shifted, the same cells would give 2.09 J/m², or less if those elements reacted in turn"]}, "run_times": ["structure search with the learned potential PET-MAD, 2 runs (77 to 134 atoms): 429 to 627 s each on 16 vCPUs (AMD EPYC).", "r²SCAN relaxation in our DFT code (77 atoms): 225 s on 16 vCPUs (Intel Xeon).", "r²SCAN single point in our DFT code (77 atoms): 375 s on 16 vCPUs (AMD EPYC)."]}